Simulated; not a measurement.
{"formula": "Fe2Co2Al7", "space_group": "C2/m", "property": "relaxed structure and formation energy", "method": {"name": "r²SCAN", "program": "dft", "known_error": "On magnetic metals in our tests, it missed measured formation enthalpies by 0.08 eV per atom and volumes by 2% on average. Its competing phases and elements may have used one too. Put on one zero, their energies agreed within 0.13 meV per atom in nine of ten, but about one magnetic run in fifty ended in another state."}, "notes": ["A learned potential took the relaxation's first steps, and DFT finished it. No distortion of lower symmetry was looked for, except any that an order of spins or orbitals brings, so the crystal may be unstable against one.", "The hull is built from a list of measured and predicted phases of these elements, in the same method. Most of those were relaxed by a learned potential and then loosely by DFT, which in a few left the potential's cell as it was.", "In our tests the cohesive energies of 22 transition metals missed by 0.4 eV per atom on average, and a compound carries its elements' errors in proportion.", "The states at the Fermi level are averaged over about 0.1 eV.", "A label such as Al1 counts that element's sites, in the structure's order.", "The formation energy is relative to ferromagnetic bcc Fe, ferromagnetic fcc Co (lower in r²SCAN than its usual form) and fcc Al.", "Our list of phases has no other structure of this formula, so none was compared.", "r²SCAN puts the magnetic metals Cr, Fe and Co too low in energy beside many of their compounds, so one that has been made can seem unstable, most of all where that element is among its competing phases. In our tests, the formation energies of CoSb, Co₂P, Zr₂Co, HfCo₂, FeGe, FeSi and Cr₃Si lay about 0.1 to 0.2 eV per atom above measured ones, but those of Pt's alloys with Cr or Fe (CrPt₃, FePt, FePt₃ and Fe₃Pt) lay about as far below.", "r²SCAN can give a metal moments that are too large, or that the real one lacks, and can choose the wrong order."], "structure": {"cell": {"a": 6.109, "b": 7.569, "c": 6.447, "beta": 102.41}, "sites": [["Fe", "4i", 0.3866, 0, 0.6331], ["Co", "4g", 0, 0.2928, 0], ["Al", "2c", 0, 0, 0.5], ["Al", "4i", 0.1827, 0, 0.9303], ["Al", "8j", 0.2109, 0.2996, 0.6966]], "relaxed_in": "r²SCAN", "before_relaxation": {"source": "a calculated one from the Alexandria database", "space_group": "C2/m", "cell": {"a": 6.153, "b": 7.468, "c": 6.499, "beta": 102.09}, "sites": [["Fe", "4i", 0.3776, 0, 0.6285], ["Co", "4g", 0, 0.2946, 0], ["Al", "2c", 0, 0, 0.5], ["Al", "4i", 0.1827, 0, 0.9291], ["Al", "8j", 0.2102, 0.3004, 0.6966]]}}, "values": {"formation_energy_eV_per_atom": -0.3, "energy_above_hull_meV_per_atom": 53, "cohesive_energy_eV_per_atom": 4.29, "band_gap_eV": 0.0, "states_at_fermi_level_per_eV_per_atom": 0.2, "unenhanced_sommerfeld_coefficient_mJ_per_K2_per_mol_of_atoms": 0.48, "density_g_per_cm3": 4.77, "volume_Å3_per_atom": 13.23, "magnetic_order": "ferromagnetic", "kind_of_order_is_decided_in_this_method": true, "net_moment_μB_per_formula_unit": 5.05, "dimensions_of_bonding": 3, "is_polar": false, "nearest_neighbours_Å": {"Fe–Al": 2.33, "Co–Al": 2.44}, "neighbours": {"Fe": "8 Al at 2.33 to 2.58 Å, 1 Fe at 2.43 Å and 2 Co at 2.80 Å", "Co": "8 Al (2 at 2.44, 2 at 2.46 and 4 at 2.56 Å) and 2 Fe at 2.80 Å", "Al1": "2 Fe at 2.33 Å (180° apart) and 10 Al (2 at 2.76, 4 at 2.78 and 4 at 2.83 Å) [icosahedron]", "Al2": "4 Co (2 at 2.46 and 2 at 2.56 Å), 1 Fe at 2.50 Å and 6 Al at 2.58 to 2.80 Å", "Al3": "2 Co at 2.44 and 2.56 Å, 3 Fe (1 at 2.46, 1 at 2.57 and 1 at 2.58 Å) and 6 Al at 2.75 to 3.03 Å"}, "shortest_distances_of_other_pairs_Å": {"Co–Co": 3.12}, "lowest_mixture_of_other_formulas": [{"formula": "FeAl2", "space_group": "I4/mmm", "share_of_atoms": 0.545, "formation_energy_eV_per_atom": -0.251, "structure_is_by_analogy": true}, {"formula": "CoAl", "space_group": "Pm-3m", "share_of_atoms": 0.242, "formation_energy_eV_per_atom": -0.537, "structure_is_from": "the Materials Project"}, {"formula": "Co2Al5", "space_group": "P6_3/mmc", "share_of_atoms": 0.212, "formation_energy_eV_per_atom": -0.408, "structure_is_from": "the Materials Project"}], "energy_above_that_mixture_meV_per_atom": 53}, "notes_on_the_results": {"notes": ["Its electrons could fill whole bands, but these overlap the next by at least 1.65 eV."]}, "run_times": {"relaxation_and_ground_state": ["The learned potential PET-OMat, first guess at the structure, which DFT may not use (11 atoms): 12 s on 4 vCPUs (Intel Xeon).", "r²SCAN single point, 21 runs: from 8 s (11 atoms, 320 k-points, light settings) to 99 s (11 atoms, 640 k-points, spin-polarised) on 4 vCPUs, summing to 15 min.", "r²SCAN single point, 10 runs (spin-polarised): from 6 s (11 atoms, 320 k-points, light settings) to 5.2 min (44 atoms, 192 k-points) on 16 vCPUs, summing to 7.5 min.", "r²SCAN single point (22 atoms, 384 k-points, spin-polarised): 4 s on one H100 GPU.", "r²SCAN relaxation (11 atoms, 294 k-points, spin-polarised, 6 steps): 68 s on 4 vCPUs (Intel Xeon 6975P-C).", "r²SCAN relaxation, 3 runs (spin-polarised): from 5 s (11 atoms, 640 k-points, 6 steps) to 7 s (44 atoms, 80 k-points, 7 steps) on one H100 GPU, summing to 17 s.", "r²SCAN relaxation, 3 runs (spin-polarised): from 25 s (22 atoms, 147 k-points, 7 steps) to 1.9 min (22 atoms, 144 k-points, 7 steps) on 16 vCPUs, summing to 3.0 min.", "r²SCAN single point, 2 runs (spin-polarised, light settings): 1.9 min (22 atoms, 150 k-points) and 3.0 min (11 atoms, 320 k-points) on 4 vCPUs (AMD EPYC 9R45).", "r²SCAN single point, 2 runs (22 atoms, 168 k-points, spin-polarised, light settings): 2.6 to 8.3 min each on 16 vCPUs.", "r²SCAN single point (22 atoms, 160 k-points, spin-polarised, light settings): 2.7 min on one H100 GPU.", "r²SCAN single point with band energies (11 atoms, 768 k-points, bands at 490 k-points, spin-polarised): 87 s on 16 vCPUs (Intel Xeon).", "Together these used 7.5 vCPU-hours and 3.0 min of an H100."]}}